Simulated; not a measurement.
{"formula": "Zr6FeSn2", "space_group": "P-62m", "property": "magnetic moments under pressure", "method": {"name": "r²SCAN, from cells of slightly less and more volume with the shape and atoms relaxed, at 0 K", "program": "dft", "known_error": "In our tests of r²SCAN on three strongly magnetic metals, the net moment's fall with pressure was within 12% of the measured one in two of them, but three times too small in YFe₂, and in 29 crystals whose d ln m/d ln V was 1 or more, another meta-GGA found no magnetic order in half, and typically differed by a factor of two in the rest."}, "notes": ["The values leave out spin–orbit coupling.", "The remaining notes are on the crystal's structure and ground state.", "r²SCAN puts the magnetic metals Cr, Fe and Co too low in energy beside many of their compounds, so one that has been made can seem unstable, most of all where that element is among its competing phases.", "r²SCAN can give a metal moments that are too large, or that the real one lacks, and can choose the wrong order."], "caution": "Some of these results are doubtful; see the notes after them.", "structure": {"cell": {"a": 7.979, "c": 3.523}, "sites": [["Zr", "3f", 0.3937, 0, 0], ["Zr", "3g", 0.757, 0, 0.5], ["Fe", "1a", 0, 0, 0], ["Sn", "2d", "1/3", "2/3", 0.5]], "relaxed_in": "r²SCAN", "starting_structure": "a calculated one from the Materials Project"}, "values": {"log_moment_slope_with_log_volume": null, "hydrostatic_bulk_modulus_GPa": null}, "ground_state": {"method": "r²SCAN", "program": "dft", "energy_above_hull_meV_per_atom": 25, "magnetic_order": "antiferromagnetic"}, "notes_on_the_results": {"notes": ["Under pressure the cell's shape doesn't follow smoothly, so the numbers that follow may be far off, and don't count as results. With 2% less and more volume (steps of 0.02 in ln V), and the shape and atoms relaxed, in the same magnetic order, the pressure changes by +2.14 and −2.03 GPa, which is a bulk modulus of 104 GPa. Each 1% of volume changes a by 0.23% and c by 0.54%. The integral of the spin density's size, which is 0.32 μB per atom, changes by −5.47% when squeezed and by +5.49% when stretched, so d ln m/d ln V is 2.74.", "Its elastic constants didn't settle whether the structure is mechanically stable, and these results are for it with its symmetry kept."]}, "run_times": {"this_property": ["r²SCAN relaxation in a fixed cell, 8 runs (18 atoms, 240 k-points, spin-polarised): from 96 s (4 steps) to 5.4 min (8 steps) on 16 vCPUs (AMD EPYC), summing to 25 min."]}}